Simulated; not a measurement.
{"step": "cyclo[CCHCHCHCHCH]* → cyclo[CCCHCHCHCH]* + H*", "face": "Rh(100)", "about": "Part of a network of reactions for the thermal atomic layer deposition of Rh on itself. The slab was cut from the crystal at rev-vdW-DF2's lattice (a = 3.811 Å), and is 7.6 Å thick, with its lowest 60% of atoms held. In rev-vdW-DF2 its surface energy is 14% above that of the lowest face that was tried, (111). In rev-vdW-DF2's tests of this slab with Cl, CO and an adatom, a finer k-mesh than the energies' moved an energy of adsorption by up to 0.01 eV (0.6%), a wider cell (where the site was the same) by 0.007 eV (0.4%), and more held layers by 0.02 eV (1.1%), where the percentages are of those energies' mean size.", "method": "Plane-wave PAW DFT in our DFT code. rev-vdW-DF2 made the structures and vibrations, from starts that learned potentials proposed, and r²SCAN+rVV10, optB88-vdW and RPBE are single points on those structures. optB88-vdW is close kin to rev-vdW-DF2, so their agreement shows little, and RPBE has no dispersion, so it binds large fragments too weakly. A star marks what is adsorbed. Each fragment is alone in its cell on a clean face, where a film that grows is crowded and rough. Energies are electronic, with no zero-point energy unless they say so. The slab is Rh80, with its lowest 48 atoms held, in a cell of 1.16 nm² by 25 Å, with a dipole correction. Its k-mesh is 2×2 shifted for structures and 3×3 for energies, which are extrapolated from a Gaussian smearing of 0.2 eV. Each energy had a search for lower electronic states. rev-vdW-DF2's also tested for a magnet, and the other methods have spin only where it found one. Wavenumbers are with the slab held still, so by the reduced mass the stretch of a bond to one of its atoms is too low, by up to about half where that atom is much the lighter. Reactants and products are each at their lowest found, and apart, from runs that aren't among those timed here. Atoms count as bonded within 1.22 times the sum of their covalent radii plus 0.1 Å, and hollows of different stacking aren't told apart.", "search": "The learned potential PET-MAD began 18 scans and 40 guesses with the bonds half made, and refined the lowest, which it also tried at 24 other places. Another learned potential climbed from 32 copies of the lowest tops. DFT tried 2 of the lowest paths, and a lower one may exist. Moves between sites and conformers are taken to be faster than the step. One calculator jumped between all these structures, which is the likely cause of any warning on its trajectory's energy.", "known_errors": ["Against 15 barriers of small molecules on Ru, Rh, Ir and NiAl, derived from measurements (three are those of functionals that match molecular beams, one of them RPBE), the mean absolute error was 0.41 eV (46% of the mean size) in rev-vdW-DF2, 0.50 (55%) in r²SCAN+rVV10, 0.35 (39%) in optB88-vdW and 0.16 (18%) in RPBE. On average rev-vdW-DF2 put the 7 from the gas 0.56 eV (77%) too low, the 5 splittings on the surface 0.29 eV (31%) too low and the 3 recombinations 0.28 eV (22%) too high. In rev-vdW-DF2, 29 differences between them of over 0.2 eV (0.87 on average) were 58% off, and 86% had the right sign. So rev-vdW-DF2 missed our pass mark (0.2 eV and 25%, with differences under 50% off and 85% right in sign). RPBE met it. Trends between faces are barely tested. No measured case had a halogen, a precursor or a large ligand, or was on Mo or a silicide.", "A random 162 steps were searched again on PET-MAD alone, about three times as hard and from another seed. In rev-vdW-DF2 its top was over 0.1 eV lower (about 14% of a typical barrier) in 24, and that much higher in 11. Only 10 of the lower ones were converged saddles that lead to the products, and those were at most 0.5 eV lower.", "As a test of the program alone, VASP made r²SCAN+rVV10 single points on the same structures for 1099 steps of smaller fragments without spin. Its barriers differed from our DFT code's by a mean 0.004 eV (0.6% of their mean size), and by at most 0.03."], "outcome": "The top is a saddle that was converged on DFT's forces, with a negative curvature along its mode. DFT relaxations from its two sides gave the structures before and after it. Those could stop at 0.05 eV/Å, so either may be a shelf and no true minimum.", "top_above_the_reactants_eV": {"rev-vdW-DF2": 0.49, "r²SCAN+rVV10": 0.51, "optB88-vdW": 0.49, "RPBE": 0.39, "range": "0.12 eV, 26% of their mean size (0.02 eV without RPBE)"}, "reaction_energy_eV": {"rev-vdW-DF2": -0.05, "r²SCAN+rVV10": -0.08, "optB88-vdW": -0.08, "RPBE": -0.18, "range": "0.13 eV, of values near zero (0.03 eV without RPBE)", "signs": "agree"}, "rates": {"about": "By transition-state theory, at kT/h over the highest in free energy of the top and the two sides, with no tunnelling, diffusion or count of equivalent paths. Where two fragments meet, a constant is per site, and is to be multiplied by both coverages. The adsorbate's atoms vibrate harmonically on a rigid slab, with imaginary modes and those under 50 cm⁻¹ raised to that, which understates the entropy of what is loosely bound.", "°C": [200, 300, 400], "forward": {"rev-vdW-DF2_zero_point_change_to_the_top_eV": -0.12, "rev-vdW-DF2_prefactor_over_the_top_at_300_°C_per_s": "1.5e+13", "log10_rate_constant_per_s": {"rev-vdW-DF2": [9.1, 9.9, 10.4], "r²SCAN+rVV10": [8.9, 9.7, 10.3], "optB88-vdW": [9.2, 9.9, 10.5], "RPBE": [10.3, 10.8, 11.2], "range": [1.4, 1.1, 0.9], "range_without_RPBE": [0.3, 0.2, 0.2]}}, "backward": {"rev-vdW-DF2_zero_point_change_to_the_top_eV": -0.01, "rev-vdW-DF2_prefactor_over_the_top_at_300_°C_per_s": "6.4e+12", "log10_rate_constant_per_s": {"rev-vdW-DF2": [7.1, 8.1, 8.8], "r²SCAN+rVV10": [6.5, 7.7, 8.5], "optB88-vdW": [6.8, 7.9, 8.7], "RPBE": [6.9, 7.9, 8.7], "range": [0.6, 0.4, 0.3], "range_without_RPBE": [0.6, 0.4, 0.3]}}}, "in_rev-vdW-DF2": {"apart": {"cyclo[CCHCHCHCHCH]*": "C to 2 Rh; C to 1 Rh (×5)", "cyclo[CCCHCHCHCH]*": "C to 2 Rh (×2); C to 1 Rh (×2)", "H*": "H to 2 Rh"}, "along_the_path": {"before": {"eV_against_the_top_on_the_structures_mesh": -0.49, "parting_C10–H11_Å": 1.1, "bonded": "C to 2 Rh; C to 1 Rh (×5)"}, "top": {"eV_against_the_top_on_the_structures_mesh": 0.0, "parting_C10–H11_Å": 1.58, "bonded": "C to 2 Rh (×2); C to 1 Rh (×2); H to 1 Rh"}, "after": {"eV_against_the_top_on_the_structures_mesh": -0.48, "parting_C10–H11_Å": 3.22, "bonded": "C to 2 Rh (×2); C to 1 Rh (×2); H to 2 Rh"}}, "at_the_top": {"bonds_to_the_slab_Å": {"C1–Rh(s)": [2.01, 2.15], "C2–Rh(s)": [2.24], "C8–Rh(s)": [2.25], "C10–Rh(s)": [2.06, 2.15], "H11–Rh(s)": [1.61]}, "own_bonds_Å": {"C1–C2": 1.44, "C2–C4": 1.43, "C4–C6": 1.38, "C6–C8": 1.43, "C1–C10": 1.44, "C8–C10": 1.43}, "bader_charge_e": -0.32, "bader_charges_e": {"C1": -0.19, "C2": -0.07, "C4": -0.01, "C6": -0.01, "C8": -0.07, "C10": -0.18}, "work_function_eV": {"clean": 5.37, "with_it": 4.75}, "d_band_centre_of_the_bonded_atoms_when_clean_eV": -1.69, "largest_move_of_a_slab_atom_Å": 0.17, "wavenumbers_cm-1": "758i 98 117 206 236 269 338 422 456 489 598 601 673 709 815 830 926 931 958 992 1031 1143 1149 1295 1313 1351 1420 1492 1883 3055 3058 3081 3095", "structure_Å": "C1 0.00 0.00 1.49; C2 0.74 -0.95 2.28; H3 1.80 -0.79 2.49; C4 0.02 -1.94 3.02; H5 0.59 -2.67 3.60; C6 -1.36 -1.98 3.02; H7 -1.88 -2.74 3.60; C8 -2.13 -1.00 2.31; H9 -3.19 -0.88 2.55; C10 -1.44 -0.02 1.53; H11 -2.16 1.37 1.76; Rh(s) 0.69 -1.49 0.11; Rh(s) 0.64 1.29 0.10; Rh(s) -2.12 -1.49 0.11; Rh(s) -2.11 1.35 0.14"}}, "run_times": ["a search for a fragment's poses with the learned potential PET-MAD (91 atoms): 551 s on 16 vCPUs (Intel Xeon).", "a search for a step's saddles with the learned potential PET-MAD (91 atoms): 1,515 s on 16 vCPUs (Intel Xeon).", "rev-vdW-DF2 search for a saddle and its ends in our DFT code, with the learned potential PET-MAD choosing the steps, 2 runs (91 atoms): 1,265 to 2,209 s each on 16 vCPUs (Intel Xeon).", "rev-vdW-DF2 relaxation of a slab in our DFT code (80 atoms): 67 s on 16 vCPUs (Intel Xeon).", "rev-vdW-DF2 single point on a slab in our DFT code, with a search for lower electronic states, 3 runs (80 to 91 atoms): 36 to 509 s each on 16 vCPUs (AMD EPYC).", "r²SCAN+rVV10 single point on a slab in our DFT code, with a search for lower electronic states, 2 runs (80 to 91 atoms): 157 to 202 s each on 16 vCPUs (AMD EPYC).", "optB88-vdW single point on a slab in our DFT code, with a search for lower electronic states, 2 runs (80 to 91 atoms): 84 to 129 s each on 16 vCPUs (AMD EPYC, Intel Xeon).", "RPBE single point on a slab in our DFT code, with a search for lower electronic states, 2 runs (80 to 91 atoms): 53 to 153 s each on 16 vCPUs (AMD EPYC, Intel Xeon).", "searches for saddles and their ends with a learned potential, and not DFT (91 atoms): 8 s on one shared H100.", "rev-vdW-DF2 force constants of an adsorbate by finite differences in our DFT code, 2 runs (91 atoms): 918 to 1,246 s each on 16 vCPUs (Intel Xeon)."]}